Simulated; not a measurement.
{"formula": "Ti6MoZn5", "space_group": "Cmmm", "property": "orbital make-up of the electronic states", "method": {"name": "r²SCAN, with Löwdin's projections of the states", "program": "our DFT code", "known_error": "In our tests on 61 crystals, our DFT code and VASP agreed within 0.05 eV on a centre and 1 point on a share nine times in ten, but another choice of orbitals often changes a share by 10 to 60% of itself, and typically moves a centre by 0.1 eV, or by 0.3 for an early metal's d and 0.7 for a metal's p."}, "notes": ["Our DFT code projects the states on free atoms' orbitals, made orthogonal by Löwdin's method, and our own script averages over energy, so counts and shares are approximate.", "A shell's centre is the mean energy of the middle 80% of its filled states, over all its element's atoms, and its marks are the means around their 10% and 90% points. Its count includes its share of the bonds, so a formally empty shell has one too.", "In our tests against measurement (in arXiv:1505.05245 and arXiv:2007.11150), r²SCAN put the d states of Zn and Cd 1.6 to 3.2 eV too high.", "Energies are from the Fermi level, and states are counted down to −17 eV. A shell may have gaps between its marks, so its centre is a mean and needn't be a level. Weight in a distant band can pull a mark far out, and the centre too.", "Densities of states are of both spins, and are converged to about 5%, except beside narrow peaks and in dips. Those at the Fermi level are averaged over about 0.1 eV, so beside a steep edge they take in its tail.", "The rest of the states lies in shells that aren't named, such as most elements' outer s, or in no orbital, as between the atoms. Most metals' empty p shells aren't projected on, so their neighbours' counts and shares take in part of that weight."], "structure": {"cell": {"a": 4.45, "b": 13.294, "c": 6.232}, "sites": [["Ti", "4k", 0, 0, 0.2486], ["Ti", "8n", 0, 0.3349, 0.2464], ["Mo", "2b", 0.5, 0, 0], ["Zn", "2c", 0.5, 0, 0.5], ["Zn", "4i", 0, 0.1635, 0], ["Zn", "4j", 0, 0.1685, 0.5]], "relaxed_in": "r²SCAN", "starting_structure": "a calculated one from the Alexandria database"}, "values": {"filled_shells": {"Ti 3d": {"electrons_per_atom": 3.1, "centre_eV": -1.34, "lower_mark_eV": -4.1, "upper_mark_eV": -0.2}, "Mo 4d": {"electrons_per_atom": 5.7, "centre_eV": -1.73, "lower_mark_eV": -3.5, "upper_mark_eV": -0.9}, "Zn 3d": {"electrons_per_atom": 9.9, "centre_eV": -7.13, "lower_mark_eV": -7.3, "upper_mark_eV": -6.9}}, "states_at_the_fermi_level_per_eV_per_atom": 0.81, "mean_states_per_eV_per_atom_in_ranges_from_the_fermi_level": {"−1.5 to 0 eV": 0.98, "−0.3 to 0 eV": 1.08, "0 to 0.3 eV": 0.51, "0 to 1.5 eV": 0.83}, "shares_at_the_fermi_level_percent": {"Ti 3d": 81, "Mo 4d": 2, "Zn 3d": 1, "the rest": 16}, "states_at_the_fermi_level_per_eV_per_atom_of_its_element": {"Ti 3d": 1.31, "Mo 4d": 0.23, "Zn 3d": 0.02}}, "ground_state": {"method": "r²SCAN", "program": "our DFT code", "energy_above_hull_meV_per_atom": 12, "magnetic_order": "none"}, "notes_on_the_results": {"notes": ["Within 1.5 eV of the Fermi level the density of states, per eV and atom and averaged over about 0.1 eV, is highest (1.48) at the upper end of that range. Within 1.5 eV of the Fermi level it is lowest (0.23) at +0.35 eV."]}, "run_times": {"this_property": ["Our DFT code, r²SCAN single point with density of states (12 atoms, 486 k-points, 2,816-point k-mesh for the density of states): 38 s on 16 vCPUs (AMD EPYC)."]}}